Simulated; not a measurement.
{"material": "amorphous GaYO₃ on Si", "family": "amorphous insulators on silicon, germanium and other cubic channels", "design": {"channel": "Si", "host": "Ga", "guest": "Y", "share": 0.5, "nitrogen": 0}, "what": "one cell of amorphous GaYO₃", "formula": "Ga22Y22O66", "method": "Quenched from the melt with the learned potential PET-MAD, which also gave the vibrations, and relaxed with its cell in r²SCAN (our DFT code). The gap with vibrations is from one snapshot, so its difference from the gap at rest is noisy. A gap is at Γ. It passes over one filled level for every 20 anions, and up to as many empty ones that are spread over fewer than ten atoms. The optical permittivity is from r²SCAN in VASP.", "check_against_measurements": {"summary": "This method failed its check, against internal photoemission from one group on 12 channels and photoemission from seven groups on silicon. Between channels, a change in the insulator's conduction edge over the channel's valence edge was 0.68 eV off (root mean square), where 0.5 was allowed and predicting no change gives 0.70. A change of insulator was 0.69 eV off for electrons, against 0.64, and 0.87 for holes, against 0.92. Without silica, both were about twice as far off as predicting no change. Against internal photoemission, the conduction edges of insulators other than silica lay 0.5 eV too low on silicon, on average, and 0.5 eV too high on germanium. Barriers for holes were 0.7 eV too high on average, and Al₂O₃'s and HfO₂'s on silicon 0.9 to 2.3 eV too high. Nine of the alloy channels weren't compared, SiGe among them. The channel's gap, which the barrier for electrons subtracts, is unchecked, as are the density, the permittivity and the bonds.", "properties": {}}, "caveats": ["By our own rule, a cell is partly crystallised if its cations' strongest Bragg peak is over half a perfect crystal's. Glassy ones have 0.15 to 0.4 of it, and some lie between.", "The hybrid's gaps of these glasses can miss those of real films by about 2 eV either way. Silica's is 9.9 eV against a measured 8.9 (Afanas'ev and Stesmans, 2000)."], "quench_ps": 13.8, "partly_crystallised": false, "density_g_cm3": 4.935, "optical_permittivity_zz": 3.563, "gap_ev": {"r2scan": 3.488, "hse06": 4.537, "dielectric_dependent_pbe0": 5.562, "dielectric_dependent_pbe0_with_vibrations": 5.315}, "cations": {"Ga": {"anions_around": 4.318, "median_bond_angstrom": 1.867}, "Y": {"anions_around": 6.273, "median_bond_angstrom": 2.287}}, "largest_force_left_ev_angstrom": 0.033, "structure_from_learned_potential": {"lattice_angstrom": [[11.557, 0.0, 0.0], [0.0, 11.557, 0.0], [0.0, 0.0, 11.557]], "sites_fractional": [["Ga", 0.9071, 0.0612, 0.3079], ["O", 0.0431, 0.31, 0.4491], ["O", 0.5234, 0.1534, 0.9128], ["Ga", 0.6221, 0.0299, 0.9591], ["O", 0.6517, 0.2514, 0.2083], ["O", 0.1569, 0.021, 0.5793], ["O", 0.239, 0.8586, 0.1633], ["Y", 0.6473, 0.8425, 0.1574], ["O", 0.016, 0.3975, 0.7124], ["O", 0.7359, 0.4029, 0.9198], ["O", 0.0413, 0.7522, 0.6458], ["O", 0.9258, 0.1747, 0.1927], ["O", 0.5511, 0.0259, 0.127], ["O", 0.1988, 0.9554, 0.8088], ["Y", 0.7273, 0.9238, 0.444], ["Ga", 0.4822, 0.7212, 0.9689], ["Y", 0.9056, 0.5018, 0.8431], ["O", 0.3566, 0.2211, 0.7625], ["Ga", 0.4238, 0.5819, 0.7272], ["Y", 0.6525, 0.5116, 0.6007], ["O", 0.8469, 0.1617, 0.6772], ["Ga", 0.382, 0.2219, 0.5935], ["Ga", 0.1801, 0.0954, 0.8812], ["O", 0.7685, 0.6848, 0.1942], ["Y", 0.3514, 0.0194, 0.1329], ["O", 0.5589, 0.8756, 0.9336], ["O", 0.2938, 0.8123, 0.5802], ["O", 0.5414, 0.4749, 0.7574], ["O", 0.4676, 0.7827, 0.1239], ["Y", 0.4042, 0.4739, 0.1365], ["Y", 0.3207, 0.4938, 0.4486], ["O", 0.6504, 0.0253, 0.7851], ["O", 0.4222, 0.9813, 0.7163], ["O", 0.7845, 0.4429, 0.1818], ["Ga", 0.103, 0.3808, 0.0094], ["Ga", 0.5874, 0.4569, 0.9076], ["O", 0.4223, 0.4049, 0.3155], ["Y", 0.9891, 0.4717, 0.5279], ["O", 0.3543, 0.099, 0.4943], ["O", 0.5498, 0.9015, 0.5346], ["O", 0.2389, 0.337, 0.9397], ["Y", 0.705, 0.1928, 0.5413], ["Ga", 0.3581, 0.7777, 0.2391], ["O", 0.8636, 0.5921, 0.0191], ["O", 0.6472, 0.7041, 0.6221], ["Ga", 0.8017, 0.0141, 0.7369], ["Ga", 0.9949, 0.7968, 0.3181], ["Y", 0.9114, 0.0019, 0.0596], ["Y", 0.0538, 0.8381, 0.8171], ["O", 0.5376, 0.1951, 0.6273], ["Ga", 0.8617, 0.7457, 0.9768], ["O", 0.8636, 0.7799, 0.4205], ["O", 0.3568, 0.6083, 0.0116], ["Y", 0.9473, 0.1932, 0.8441], ["Ga", 0.2732, 0.9494, 0.6662], ["Ga", 0.1589, 0.732, 0.5397], ["O", 0.5992, 0.0884, 0.3981], ["Ga", 0.1253, 0.7791, 0.0833], ["O", 0.774, 0.8662, 0.0215], ["O", 0.0501, 0.6968, 0.2002], ["O", 0.3673, 0.6565, 0.3362], ["O", 0.9968, 0.8367, 0.0073], ["O", 0.472, 0.3738, 0.9875], ["O", 0.2924, 0.3463, 0.569], ["O", 0.0994, 0.4017, 0.1678], ["O", 0.9247, 0.9897, 0.8294], ["O", 0.5713, 0.5246, 0.17], ["O", 0.8876, 0.7125, 0.8215], ["O", 0.2772, 0.5404, 0.7691], ["O", 0.7561, 0.9956, 0.2464], ["O", 0.9523, 0.3391, 0.9675], ["O", 0.7776, 0.9035, 0.6295], ["Y", 0.8499, 0.7275, 0.6331], ["O", 0.0544, 0.1061, 0.98], ["Y", 0.5097, 0.7241, 0.4633], ["Y", 0.953, 0.5346, 0.1936], ["Y", 0.0203, 0.15, 0.5587], ["O", 0.4509, 0.7157, 0.8072], ["O", 0.8363, 0.537, 0.6483], ["Y", 0.0978, 0.2348, 0.2714], ["Y", 0.2102, 0.9868, 0.3967], ["O", 0.0535, 0.0878, 0.3829], ["O", 0.9002, 0.5573, 0.3744], ["O", 0.9708, 0.9295, 0.2347], ["O", 0.1117, 0.1859, 0.759], ["O", 0.6357, 0.7969, 0.3421], ["O", 0.2469, 0.1185, 0.2476], ["O", 0.3044, 0.1161, 0.9802], ["Ga", 0.3859, 0.2488, 0.9278], ["Ga", 0.7099, 0.5662, 0.0958], ["O", 0.8417, 0.0863, 0.4543], ["O", 0.4456, 0.5708, 0.5676], ["Y", 0.2008, 0.3621, 0.7442], ["O", 0.0918, 0.5225, 0.9326], ["Ga", 0.4994, 0.1127, 0.7614], ["O", 0.6443, 0.5797, 0.4164], ["Ga", 0.636, 0.1023, 0.2393], ["Ga", 0.4704, 0.0053, 0.4466], ["Y", 0.7868, 0.2855, 0.0753], ["Ga", 0.7672, 0.6602, 0.3526], ["O", 0.1233, 0.815, 0.4067], ["O", 0.7644, 0.1128, 0.989], ["O", 0.6916, 0.3605, 0.4882], ["O", 0.1524, 0.5733, 0.5055], ["Ga", 0.2328, 0.5994, 0.911], ["O", 0.3945, 0.9194, 0.3277], ["O", 0.1797, 0.745, 0.9357], ["Y", 0.5668, 0.8506, 0.7315], ["Y", 0.6208, 0.41, 0.3126], ["O", 0.6134, 0.6132, 0.9662]]}, "structure_after_r2scan": {"lattice_angstrom": [[11.377, 0.01, -0.036], [0.01, 11.778, 0.028], [-0.036, 0.028, 11.415]], "sites_fractional": [["Ga", 0.9085, 0.061, 0.3074], ["O", 0.0402, 0.3083, 0.4541], ["O", 0.5267, 0.153, 0.9099], ["Ga", 0.6225, 0.0288, 0.9596], ["O", 0.6573, 0.2507, 0.2177], ["O", 0.1528, 0.0082, 0.5789], ["O", 0.2384, 0.8581, 0.161], ["Y", 0.6459, 0.8456, 0.1581], ["O", 0.0124, 0.3916, 0.7224], ["O", 0.7395, 0.4028, 0.9144], ["O", 0.0441, 0.7512, 0.6474], ["O", 0.9266, 0.1756, 0.1932], ["O", 0.5496, 0.027, 0.1269], ["O", 0.2012, 0.9549, 0.8134], ["Y", 0.7279, 0.9234, 0.4465], ["Ga", 0.4799, 0.7182, 0.9704], ["Y", 0.9039, 0.5042, 0.8469], ["O", 0.3569, 0.2212, 0.7591], ["Ga", 0.42, 0.5845, 0.7266], ["Y", 0.6519, 0.5141, 0.6], ["O", 0.8448, 0.162, 0.6767], ["Ga", 0.3802, 0.2203, 0.5887], ["Ga", 0.1802, 0.0957, 0.8772], ["O", 0.7625, 0.6864, 0.1926], ["Y", 0.3488, 0.0169, 0.129], ["O", 0.5554, 0.876, 0.9364], ["O", 0.2994, 0.8052, 0.5853], ["O", 0.5381, 0.4775, 0.7561], ["O", 0.4681, 0.7777, 0.1253], ["Y", 0.3972, 0.4643, 0.1302], ["Y", 0.3185, 0.4962, 0.4456], ["O", 0.6509, 0.0217, 0.7851], ["O", 0.4224, 0.9815, 0.7155], ["O", 0.7847, 0.4443, 0.1797], ["Ga", 0.1069, 0.3824, 0.013], ["Ga", 0.5891, 0.4578, 0.9059], ["O", 0.4198, 0.4059, 0.3133], ["Y", 0.9845, 0.4688, 0.5287], ["O", 0.3494, 0.0979, 0.4919], ["O", 0.5499, 0.9023, 0.5368], ["O", 0.2424, 0.3403, 0.9391], ["Y", 0.7062, 0.1957, 0.5352], ["Ga", 0.3567, 0.7777, 0.2409], ["O", 0.8625, 0.5963, 0.0202], ["O", 0.6471, 0.7051, 0.6225], ["Ga", 0.8043, 0.0156, 0.7366], ["Ga", 0.9957, 0.7967, 0.3166], ["Y", 0.9146, 0.0057, 0.0557], ["Y", 0.0522, 0.8419, 0.815], ["O", 0.5384, 0.1916, 0.6224], ["Ga", 0.8601, 0.7485, 0.979], ["O", 0.8646, 0.7787, 0.4196], ["O", 0.3556, 0.605, 0.0122], ["Y", 0.9485, 0.2049, 0.8413], ["Ga", 0.2733, 0.9426, 0.6673], ["Ga", 0.1617, 0.7277, 0.5408], ["O", 0.5987, 0.0858, 0.3985], ["Ga", 0.1252, 0.7774, 0.081], ["O", 0.774, 0.8704, 0.0211], ["O", 0.0484, 0.6967, 0.1986], ["O", 0.362, 0.6606, 0.3417], ["O", 0.9968, 0.8402, 0.0071], ["O", 0.4772, 0.3692, 0.9852], ["O", 0.294, 0.3465, 0.5646], ["O", 0.1095, 0.4037, 0.1739], ["O", 0.9287, 0.9965, 0.832], ["O", 0.5665, 0.5185, 0.1636], ["O", 0.8863, 0.7163, 0.8224], ["O", 0.2724, 0.5388, 0.7682], ["O", 0.7577, 0.9957, 0.2468], ["O", 0.954, 0.3411, 0.9751], ["O", 0.7846, 0.9023, 0.6321], ["Y", 0.8507, 0.7268, 0.6329], ["O", 0.0556, 0.1154, 0.9787], ["Y", 0.5056, 0.7275, 0.4674], ["Y", 0.9565, 0.534, 0.1915], ["Y", 0.0216, 0.1457, 0.5609], ["O", 0.4479, 0.7157, 0.8072], ["O", 0.8386, 0.5391, 0.6505], ["Y", 0.1005, 0.2356, 0.2733], ["Y", 0.2063, 0.983, 0.3926], ["O", 0.056, 0.0922, 0.3839], ["O", 0.8989, 0.5573, 0.3733], ["O", 0.9788, 0.9324, 0.2372], ["O", 0.1139, 0.1847, 0.7521], ["O", 0.6353, 0.7971, 0.3448], ["O", 0.2459, 0.1151, 0.2436], ["O", 0.3056, 0.1192, 0.9782], ["Ga", 0.3895, 0.2472, 0.9249], ["Ga", 0.7074, 0.568, 0.0963], ["O", 0.8433, 0.0838, 0.4556], ["O", 0.4436, 0.5719, 0.5664], ["Y", 0.2034, 0.361, 0.7406], ["O", 0.0893, 0.5251, 0.9441], ["Ga", 0.5016, 0.1104, 0.7581], ["O", 0.6412, 0.5803, 0.4151], ["Ga", 0.6372, 0.1027, 0.2393], ["Ga", 0.4685, 0.005, 0.448], ["Y", 0.7874, 0.2855, 0.0775], ["Ga", 0.7647, 0.6624, 0.3527], ["O", 0.1275, 0.8105, 0.4061], ["O", 0.7632, 0.1147, 0.9926], ["O", 0.6943, 0.3639, 0.4899], ["O", 0.1494, 0.5709, 0.5094], ["Ga", 0.2289, 0.5995, 0.9101], ["O", 0.3934, 0.918, 0.3279], ["O", 0.1783, 0.7435, 0.9318], ["Y", 0.5664, 0.8501, 0.7347], ["Y", 0.6214, 0.4128, 0.3116], ["O", 0.6138, 0.6125, 0.9622]]}, "run_times": ["r²SCAN and HSE06 on the channel's crystal in our DFT code (8 atoms): 26 s on 16 vCPUs (Intel Xeon).", "melt, quench and vibrations of the glass with PET-MAD, 6 runs (110 atoms): 2,255 to 2,352 s each on 4 vCPUs (AMD EPYC).", "r²SCAN relaxation of the glass in our DFT code, 6 runs (110 atoms): 158 to 882 s each on 16 vCPUs (AMD EPYC, Intel Xeon).", "levels of the glass in our DFT code, once with HSE06 and twice with dielectric-dependent PBE0, 6 runs (110 atoms): 280 to 1,529 s each on 16 vCPUs (AMD EPYC, Intel Xeon).", "melt and quench of the insulator on the channel with PET-MAD, 10 runs (224 atoms): 629 to 1,837 s each on 16 vCPUs (AMD EPYC, Intel Xeon).", "r²SCAN relaxation of the stack in our DFT code, 10 runs (224 atoms): 100 to 300 s each on 16 vCPUs (AMD EPYC, Intel Xeon)."]}